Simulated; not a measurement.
{"title": "NH₂* → NH* + H*, at the two atoms of one dimer (Ge–NH₂ and Ge–H) on Si(001)-2×1, with its top layer of Ge", "sort": "decomposition of an adsorbed fragment", "process": "epitaxy on Si from the vapour, or its doping, pretreatment or contamination", "equation": "NH₂* → NH* + H*", "surface": "Si(001)-2×1, with its top layer of Ge: rows of dimers, eight to a cell. It is clean but for the reacting site. The site is the two atoms of one dimer (Ge and Ge), of which the first bears NH₂ and the second H. In the equation, * marks a group on the surface.", "series": [{"series": "decomposition of an adsorbed fragment, as the reaction changes (crystal: Si; face: (001)-2×1; cover of the other sites: none; site: the two atoms of one dimer; other atom's group: H; top layers: with its top layer of Ge)", "what_changes": "the reaction", "here": "NH₂* → NH* + H*, at the two atoms of one dimer (Ge–NH₂ and Ge–H)"}, {"series": "decomposition of an adsorbed fragment, as the top layers change (reaction: NH₂* → NH* + H*; crystal: Si; face: (001)-2×1; cover of the other sites: none; site: the two atoms of one dimer; other atom's group: H)", "what_changes": "the top layers", "here": "with its top layer of Ge, at the two atoms of one dimer (Ge–NH₂ and Ge–H)"}], "method": {"slab": "The slab has 7 atomic layers, and was built at the bulk's r²SCAN+rVV10 lattice constants. Its lowest two layers are held, as is the underside's ending of H. The top's reconstruction and cover were chosen, and weren't tested against others. For this record DFT relaxed all but the 64 held atoms of the slab's 148 (Ge₁₆Si₉₆NH₃₅), in a periodic cell of 15.37 by 15.37 Å at 90° (2.36 nm²) that is 25 Å high. Any DFT that went into making the slab beforehand, as for its lattice constants, was done in our DFT code, another plane-wave PAW code.", "dft": "Plane-wave PAW DFT in VASP 6.6.1, with a cutoff of 500 eV, the single k-point (0.25, 0.25), Gaussian smearing of 0.02 eV and a dipole correction. The PAW datasets are VASP's Ge_d, H_GW, N_GW_new and Si, whose projectors are applied in real space on slabs. Structures were converged on r²SCAN+rVV10's own forces, to 0.03 eV/Å unless a doubt says otherwise, by our optimiser, in which a learned potential only chooses the next point, or for some of this step's minima by a preconditioned L-BFGS on DFT's forces alone. Each energy is then a single point from a fresh start, with its total moment held at a whole number. Where a closed shell on a slab had orbitals that polarise easily, or a narrow gap, a start with opposed moments was tried too, and a triplet if that won, if the gap was narrow or, in r²SCAN+rVV10, if one atom had filled and empty levels close together. A molecule with a small gap was tried at other total moments. Other methods began from r²SCAN+rVV10's moments, and on a slab kept an open shell's total. The lowest state is given, and that search can miss a lower one. The values in HSE06-D3(BJ), rev-vdW-DF2 and RPBE are such single points on r²SCAN+rVV10's structures, and not those methods' own minima or saddles. RPBE has no dispersion term, so can put a state that dispersion binds, as it does a large adsorbed molecule, far too high. Short launches in RPBE start each run, seed its spins, and print the charges of r²SCAN+rVV10's orbitals, which they then hold still. Their energies and forces, of which VASP can warn, aren't used.", "search": "Paths were searched with the potential PET-MAD (PET-MAD-S 1.6, learned from r²SCAN without spin), with D3(BJ) added. From 24 choices of reacting atoms it relaxed 101 poses with the bonds half made, tried to climb from 16 of them to saddles, and drove the bonds from 10 other starts, and found 14 paths, repeats included. The choices were of these sorts: the group's H moves to a surface Ge atom that is two bonds from its site, and its N atom bonds to a surface Si atom that is bonded to its site; the group's H moves to a surface Ge atom that is two bonds from its site, and its N atom bonds to a surface Ge atom that is bonded to its site; the group's H moves to a surface Ge atom that is two bonds from its site, and its N atom bonds to a surface Ge atom that is two bonds from its site; the group's H moves to a surface Ge atom that is two bonds from its site, and its N atom bonds to a surface Ge atom that is three or more bonds from its site; the group's H moves to a surface Ge atom that is three or more bonds from its site, and its N atom bonds to a surface Si atom that is bonded to its site; the group's H moves to a surface Ge atom that is three or more bonds from its site, and its N atom bonds to a surface Ge atom that is bonded to its site; the group's H moves to a surface Ge atom that is three or more bonds from its site, and its N atom bonds to a surface Ge atom that is two bonds from its site; the group's H moves to a surface Ge atom that is three or more bonds from its site, and its N atom bonds to a surface Ge atom that is three or more bonds from its site. 3 of the lowest paths were then tried in DFT. The record gives one that runs downhill from the gas if there is one, and otherwise the lowest, preferring those without side reactions. Each saddle has a negative curvature in DFT, and was followed down on both sides. A lower path, or another reaction altogether, may exist.", "zero_point_terms": "They are harmonic, from the vibrations of 13 atoms at and around the reacting bonds, with all the others held. Each is for r²SCAN+rVV10's own states, and needn't suit a method whose value is between others. DFT's are from central differences of 0.03 Å, which soften the turning of an X–H, so that a free H₂'s or HF's reads up to about 200i cm⁻¹. "}, "known_errors": ["This sort of step missed our check against measurements. Against a barrier that we estimated from the measured lifetime of SiH₃ on Si(001) and an assumed prefactor, with zero-point terms added and the lowest of our mechanisms, r²SCAN+rVV10 was 0.34 eV too low (36% of its size). On the same structures the error was 0.34 eV (37%) in HSE06-D3(BJ), 0.53 eV (56%) in rev-vdW-DF2, 0.40 eV (43%) in RPBE. These checks, and any counts of repeated searches, are from calculations in our DFT code, another code. On our DFT code's structures for 81 cases, VASP's barriers and energies differed from that code's by a mean 0.016 eV in r²SCAN+rVV10 (1.4% of their mean size), by 0.009 eV or less in HSE06-D3(BJ) and RPBE (under 1%), and by 0.031 eV in rev-vdW-DF2 (3%). In the 38 quickest of 64 cases that were repeated whole, r²SCAN+rVV10's values differed by a median 0.013 eV (1%). But three of those searches ended with another path or site, and had values up to fourfold, or 1.5 eV, apart.", "In 94 random steps of this kind, a second search with two to four times the tries found a path more than 0.1 eV lower, or one with no barrier, in 6, where barriers averaged 1.0 eV. Six slower ones hadn't ended, and neither search can find a mechanism that wasn't among its routes.", "In our DFT code, a finer k-mesh moved barriers and reaction energies by under 0.01 eV on average (under 1%), and by 0.17 eV at most.", "Energies are electronic ones, extrapolated to no smearing, with no zero-point, thermal or entropy terms and no spin–orbit coupling. They hold for this slab and coverage, and the slab's size wasn't varied for this case."], "doubts": ["Some of these results are doubtful; see the notes after them."], "reacting_bonds": {"site_and_mechanism": "the group's H moves to a surface Ge atom that is two bonds from its site, and its N atom bonds to a surface Ge atom that is bonded to its site", "bonds_to_form": ["H148–Ge7", "N146–Ge12"], "bonds_to_break": ["N146–H148"], "bonds_free_to_break_or_stay": ["Ge11–Ge12"]}, "outcome": "Two saddles were found on the path.", "values": [{"quantity": "barrier"}, {"quantity": "reverse barrier"}, {"quantity": "reaction energy", "definition": "The energy of the path's end less that of the surface before the step. It's negative where the step releases energy. The product is the minimum in which this path ends, and may not be the lowest.", "eV": {"r²SCAN+rVV10": 0.78, "HSE06-D3(BJ)": 0.89, "rev-vdW-DF2": 0.97, "RPBE": 1.09}, "agreement": "The slab's 3 methods with dispersion agree on the sign, and span 0.19 eV, or 24% of r²SCAN+rVV10's value. RPBE, without dispersion, has the same sign as r²SCAN+rVV10.", "zero_point_term_to_add_eV": {"r²SCAN+rVV10": -0.07}}, {"quantity": "reaction energy to the lowest product found", "definition": "The same equation's energy, to the lowest product of a separate search over sites and conformers, which a learned potential proposed and DFT relaxed. No path to that product was calculated. This case's series take this value. Its route or site, before it relaxed: the group's H moves to a surface Ge atom that is three or more bonds from its site, and its N atom bonds to a surface Ge atom that is bonded to its site. In it Ge8 is bonded to H148, Si24, Si20 and Ge7; Ge11 is bonded to N146, Si27 and Si23; Ge12 is bonded to H145, N146, Si24 and Si28; N146 is bonded to H147, Ge11 and Ge12; H148 is bonded to Ge8.", "eV": {"r²SCAN+rVV10": 0.4, "HSE06-D3(BJ)": 0.49, "rev-vdW-DF2": 0.39, "RPBE": 0.55}, "agreement": "The slab's 3 methods with dispersion agree on the sign, and span 0.10 eV, or 25% of r²SCAN+rVV10's value. RPBE, without dispersion, has the same sign as r²SCAN+rVV10."}], "notes": ["HSE06-D3(BJ)'s exact exchange is on VASP's coarser grid (PRECFOCK = Fast). "], "states": {"about": "All of these are r²SCAN+rVV10's, unless a key names another method. An atom's number is its place in the cell, and a bonded neighbour is any atom within about 1.3 times the sum of the covalent radii, which at a saddle can be a mere contact. Energies count from the surface before the step, with any arriving gas far away. An imaginary wavenumber is from DFT's curvature along a direction that the optimiser's model gave, so its size is roughly a lower limit. Stiff vibrations are the harmonic ones above 1300 cm⁻¹, of the atoms around the reacting bonds alone. An atom's moment is that within its Voronoi cell. A slab's gap and edges are those of the whole thin slab at its k-points, surface states and underside included, so they aren't the material's own. Those points omit Γ, so they can overstate even the slab's gap, and serve only to compare states. The dipole is the whole cell's, and is positive where its positive end is on top. Bader's charges are left out where their basins were doubtful, and on a slab with covalent bonds between like atoms, where their signs can mislead. Hirshfeld's are on another scale, and are usually several times smaller. ", "in_order": [{"state": "the surface before the step", "is": "a minimum", "energy_eV": 0.0, "lengths_Å": {"H148–Ge7": 3.59, "N146–Ge12": 3.55, "N146–H148": 1.01, "Ge11–Ge12": 2.51}, "stiff_vibrations_per_cm": [1539, 2069, 3481, 3574], "bonded_neighbours_Å": {"Ge7": "Si19 2.45, Si23 2.46, Ge8 2.50", "Ge11": "N146 1.85, Si23 2.39, Si27 2.39, Ge12 2.51", "Ge12": "H145 1.54, Si28 2.39, Si24 2.39, Ge11 2.51", "N146": "H148 1.01, H147 1.01, Ge11 1.85", "H148": "N146 1.01"}, "hirshfeld_charges_e": {"Ge7": -0.06, "Ge11": 0.14, "Ge12": 0.05, "N146": -0.31, "H148": 0.09}, "gap_eV": {"r²SCAN+rVV10": 0.89, "HSE06-D3(BJ)": 1.28}, "band_edges_from_the_vacuum_eV": {"r²SCAN+rVV10": {"highest_filled": -5.33, "lowest_empty": -4.44}, "HSE06-D3(BJ)": {"highest_filled": -5.48, "lowest_empty": -4.2}}, "dipole_e_Å": -0.05}, {"state": "the path's start", "is": "a minimum", "energy_eV": 0.0, "lengths_Å": {"H148–Ge7": 3.54, "N146–Ge12": 3.58, "N146–H148": 1.01, "Ge11–Ge12": 2.51}}, {"state": "saddle 1", "is": "a saddle", "energy_eV": 1.56, "lengths_Å": {"H148–Ge7": 3.39, "N146–Ge12": 2.38, "N146–H148": 1.02, "Ge11–Ge12": 2.82}, "angles_deg": {"N146–H148–Ge7": 122, "H148–N146–Ge12": 112, "Ge11–Ge12–N146": 42}, "imaginary_wavenumber_per_cm": 211, "stiff_vibrations_per_cm": [1499, 2031, 3435, 3548], "bonded_neighbours_Å": {"Ge7": "Si23 2.45, Si19 2.46, Ge8 2.58", "Ge11": "N146 1.91, Si23 2.36, Si27 2.36", "Ge12": "H145 1.54, N146 2.38, Si28 2.39, Si24 2.39", "N146": "H147 1.02, H148 1.02, Ge11 1.91, Ge12 2.38", "H148": "N146 1.02"}, "hirshfeld_charges_e": {"Ge7": -0.08, "Ge11": 0.17, "Ge12": 0.14, "N146": -0.22, "H148": 0.12}, "moments_muB": {"cell": 2.0, "Ge8": 0.58, "Ge11": 0.29, "N146": 0.17, "Ge12": 0.14}, "gap_eV": {"r²SCAN+rVV10": 0.44, "HSE06-D3(BJ)": 0.74}, "dipole_e_Å": 0.22}, {"state": "intermediate 1", "is": "a minimum", "energy_eV": 0.57, "lengths_Å": {"H148–Ge7": 3.5, "N146–Ge12": 1.96, "N146–H148": 1.02, "Ge11–Ge12": 3.76}}, {"state": "saddle 2", "is": "a saddle", "energy_eV": 2.36, "lengths_Å": {"H148–Ge7": 1.75, "N146–Ge12": 1.94, "N146–H148": 1.64, "Ge11–Ge12": 3.37}, "angles_deg": {"N146–H148–Ge7": 140, "H148–N146–Ge12": 121, "Ge11–Ge12–N146": 30}, "imaginary_wavenumber_per_cm": 1149, "stiff_vibrations_per_cm": [2053, 3452], "bonded_neighbours_Å": {"Ge7": "H148 1.75, Si23 2.41, Si19 2.46, Ge8 2.48", "Ge11": "N146 1.94, Si23 2.37, Si27 2.41", "Ge12": "H145 1.54, N146 1.94, Si24 2.37, Si28 2.44", "N146": "H147 1.02, Ge12 1.94, Ge11 1.94", "H148": "Ge7 1.75"}, "hirshfeld_charges_e": {"Ge7": -0.02, "Ge11": 0.12, "Ge12": 0.19, "N146": -0.24, "H148": 0.0}, "moments_muB": {"cell": 2.0, "Ge11": 0.57, "Ge8": 0.56}, "gap_eV": {"r²SCAN+rVV10": 0.52, "HSE06-D3(BJ)": 0.84}, "dipole_e_Å": 0.12}, {"state": "the path's end", "is": "a minimum", "energy_eV": 0.78, "lengths_Å": {"H148–Ge7": 1.54, "N146–Ge12": 1.86, "N146–H148": 4.24, "Ge11–Ge12": 3.33}, "stiff_vibrations_per_cm": [2050, 2072, 3478], "bonded_neighbours_Å": {"Ge7": "H148 1.54, Si19 2.38, Si23 2.39, Ge8 2.50", "Ge11": "N146 1.87, Si23 2.38, Si27 2.40", "Ge12": "H145 1.54, N146 1.86, Si24 2.38, Si28 2.40", "N146": "H147 1.02, Ge12 1.86, Ge11 1.87", "H148": "Ge7 1.54"}, "hirshfeld_charges_e": {"Ge7": 0.06, "Ge11": 0.13, "Ge12": 0.19, "N146": -0.32, "H148": -0.06}, "moments_muB": {"cell": 0.0, "Ge8": -0.59, "Ge11": 0.57}, "gap_eV": {"r²SCAN+rVV10": 0.53, "HSE06-D3(BJ)": 0.91}, "dipole_e_Å": 0.02}]}, "structures": {"about": "Positions in Å of the reacting groups and the atoms that hold them, with the vacuum along +z. The slab is periodic in its plane, so two bonded atoms may be printed a cell apart. The minima and saddles are r²SCAN+rVV10's.", "the path's start": "Ge7 8.15 3.86 15.39; Ge8 10.53 3.81 14.63; Ge11 8.23 7.69 14.99; Ge12 10.74 7.69 15.05; Si19 7.75 2.05 13.79; Si23 7.78 5.67 13.78; Si24 11.44 5.81 13.75; Si27 7.78 9.70 13.78; Si28 11.44 9.57 13.75; H145 11.35 7.69 16.46; N146 7.58 7.69 16.72; H147 6.98 8.49 16.92; H148 7.08 6.84 16.96", "saddle 1": "Ge7 8.20 3.83 15.47; Ge8 10.74 3.80 15.01; Ge11 8.25 7.67 14.66; Ge12 11.05 7.67 15.01; Si19 7.77 2.08 13.80; Si23 7.78 5.54 13.77; Si24 11.43 5.68 13.73; Si27 7.77 9.80 13.77; Si28 11.44 9.64 13.70; H145 11.83 7.72 16.34; N146 9.11 7.64 16.37; H147 9.03 8.46 16.96; H148 9.04 6.78 16.91", "saddle 2": "Ge7 8.49 4.10 15.18; Ge8 10.93 3.77 14.88; Ge11 7.75 7.62 14.96; Ge12 11.11 7.47 15.16; Si19 7.76 2.11 13.95; Si23 7.73 5.71 13.56; Si24 11.50 5.69 13.65; Si27 7.76 9.74 13.82; Si28 11.41 9.50 13.83; H145 12.02 7.51 16.40; N146 9.36 7.09 15.91; H147 9.35 7.45 16.86; H148 8.86 5.53 16.11", "the path's end": "Ge7 8.38 3.85 15.04; Ge8 10.88 3.80 15.01; Ge11 7.91 7.71 15.09; Ge12 11.23 7.66 15.14; Si19 7.76 1.95 13.74; Si23 7.76 5.76 13.75; Si24 11.47 5.74 13.75; Si27 7.74 9.72 13.80; Si28 11.48 9.59 13.73; H145 12.27 7.71 16.28; N146 9.56 7.64 15.97; H147 9.57 8.28 16.76; H148 7.79 3.82 16.45"}, "notes_on_the_results": {"doubts": ["The total spin changes between the path's start and saddle 1. The crossing between the spin states wasn't calculated, and may lie higher or slow the step.", "The total spin changes between saddle 1 and intermediate 1. The crossing between the spin states wasn't calculated, and may lie higher or slow the step.", "The total spin changes between intermediate 1 and saddle 2. The crossing between the spin states wasn't calculated, and may lie higher or slow the step.", "The total spin changes between saddle 2 and the path's end. The crossing between the spin states wasn't calculated, and may lie higher or slow the step."]}, "run_times": ["relaxations with the learned potential PET-MAD and D3(BJ) (148 atoms): 43 s on 8 vCPUs (AMD EPYC).", "r²SCAN+rVV10 relaxation in VASP, with the learned potential PET-MAD choosing the steps, 10 runs (148 to 150 atoms): 1,013 to 5,131 s each on 32 vCPUs (AMD EPYC, Intel Xeon).", "r²SCAN+rVV10 single point in VASP, after a rough start in RPBE, 19 runs (148 atoms): 1,480 to 7,487 s each on 32 vCPUs (AMD EPYC, Intel Xeon).", "search for the step's paths with the learned potential PET-MAD and D3(BJ) (148 atoms): 3,533 s on 16 vCPUs (AMD EPYC).", "r²SCAN+rVV10 search for saddles and their ends in VASP, with the learned potential PET-MAD choosing the steps, 2 runs (148 atoms): 38,970 to 78,048 s each on 32 vCPUs (AMD EPYC, Intel Xeon).", "rev-vdW-DF2 single point in VASP, after a rough start in RPBE, 2 runs (148 atoms): 777 to 1,112 s each on 16 vCPUs (AMD EPYC, Intel Xeon).", "RPBE single point in VASP, after a rough start in RPBE, 2 runs (148 atoms): 392 to 396 s each on 16 vCPUs (AMD EPYC).", "HSE06-D3(BJ) single point in VASP, after a rough start in RPBE, 5 runs (148 atoms): 1,368 to 6,689 s each on 32 vCPUs (AMD EPYC, Intel Xeon).", "rev-vdW-DF2 single point in VASP, after a rough start in RPBE, 3 runs (148 atoms): 666 to 979 s each on 32 vCPUs (AMD EPYC, Intel Xeon).", "RPBE single point in VASP, after a rough start in RPBE, 3 runs (148 atoms): 529 to 630 s each on 32 vCPUs (AMD EPYC, Intel Xeon).", "r²SCAN+rVV10 force constants by finite differences in VASP, 4 runs (148 atoms): 22,962 to 41,564 s each on 32 vCPUs (AMD EPYC).", "search for the lowest product with the learned potential PET-MAD and D3(BJ) (148 atoms): 739 s on 16 vCPUs (AMD EPYC).", "r²SCAN+rVV10 relaxation in VASP, by a preconditioned L-BFGS (148 atoms): 7,795 s on 32 vCPUs (Intel Xeon)."]}